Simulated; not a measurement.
{"step": "HCHO* → HCO* + H*", "face": "Al₃Ta(110)", "about": "Part of a network of reactions for the thermal atomic layer deposition of Al3Ta on itself. The slab was cut from the crystal at rev-vdW-DF2's lattice (a = 3.846, c = 8.550 Å), and is 8.1 Å thick, with its lowest 57% of atoms held and Al outermost. In rev-vdW-DF2 it had the lowest surface energy of 23 endings of 9 low-index faces that aren't polar, each in its smallest cell, at chemical potentials midway between those of the film's equilibria with its two neighbouring solids. In rev-vdW-DF2's tests of this slab with Cl, CO and an adatom, a finer k-mesh than the energies' moved an energy of adsorption by up to 0.01 eV (0.7%), a wider cell (where the site was the same) by 0.01 eV (0.6%), and more held layers by 0.04 eV (2.3%), where the percentages are of those energies' mean size.", "method": "Plane-wave PAW DFT in our DFT code. rev-vdW-DF2 made the structures and vibrations, from starts that learned potentials proposed, and r²SCAN+rVV10, optB88-vdW and RPBE are single points on those structures. optB88-vdW is close kin to rev-vdW-DF2, so their agreement shows little, and RPBE has no dispersion, so it binds large fragments too weakly. A star marks what is adsorbed. Each fragment is alone in its cell on a clean face, where a film that grows is crowded and rough. Energies are electronic, with no zero-point energy unless they say so. The slab is Al66Ta18, with its lowest 48 atoms held, in a cell of 1.40 nm² by 25 Å, with a dipole correction. Its k-mesh is 2×2 shifted for structures and 3×3 for energies, which are extrapolated from a Gaussian smearing of 0.2 eV. Each energy had a search for lower electronic states. rev-vdW-DF2's also tested for a magnet, and the other methods have spin only where it found one. Wavenumbers are with the slab held still, so by the reduced mass the stretch of a bond to one of its atoms is too low, by up to about half where that atom is much the lighter. Reactants and products are each at their lowest found, and apart, from runs that aren't among those timed here. Free molecules and solids were relaxed in rev-vdW-DF2 too, in cells and meshes of their own, and each method has one cutoff for them and the slab. Atoms count as bonded within 1.22 times the sum of their covalent radii plus 0.1 Å, and hollows of different stacking aren't told apart.", "search": "The learned potential PET-MAD began 18 scans and 40 guesses with the bonds half made, and refined the lowest, which it also tried at 24 other places. Another learned potential climbed from 32 copies of the lowest tops. DFT tried 3 of the lowest paths, and a lower one may exist. Moves between sites and conformers are taken to be faster than the step. One calculator jumped between all these structures, which is the likely cause of any warning on its trajectory's energy.", "known_errors": ["Against 15 barriers of small molecules on Ru, Rh, Ir and NiAl, derived from measurements (three are those of functionals that match molecular beams, one of them RPBE), the mean absolute error was 0.41 eV (46% of the mean size) in rev-vdW-DF2, 0.50 (55%) in r²SCAN+rVV10, 0.35 (39%) in optB88-vdW and 0.16 (18%) in RPBE. On average rev-vdW-DF2 put the 7 from the gas 0.56 eV (77%) too low, the 5 splittings on the surface 0.29 eV (31%) too low and the 3 recombinations 0.28 eV (22%) too high. In rev-vdW-DF2, 29 differences between them of over 0.2 eV (0.87 on average) were 58% off, and 86% had the right sign. So rev-vdW-DF2 missed our pass mark (0.2 eV and 25%, with differences under 50% off and 85% right in sign). RPBE met it. Trends between faces are barely tested. No measured case had a halogen, a precursor or a large ligand, or was on Mo or a silicide.", "A random 162 steps were searched again on PET-MAD alone, about three times as hard and from another seed. In rev-vdW-DF2 its top was over 0.1 eV lower (about 14% of a typical barrier) in 24, and that much higher in 11. Only 10 of the lower ones were converged saddles that lead to the products, and those were at most 0.5 eV lower.", "As a test of the program alone, VASP made r²SCAN+rVV10 single points on the same structures for 1099 steps of smaller fragments without spin. Its barriers differed from our DFT code's by a mean 0.004 eV (0.6% of their mean size), and by at most 0.03."], "outcome": "The top is a saddle that was converged on DFT's forces, with a negative curvature along its mode. DFT relaxations from its two sides gave the structures before and after it. Those could stop at 0.05 eV/Å, so either may be a shelf and no true minimum.", "top_above_the_reactants_eV": {"rev-vdW-DF2": 1.01, "r²SCAN+rVV10": 1.06, "optB88-vdW": 1.01, "RPBE": 0.86, "range": "0.20 eV, 20% of their mean size (0.05 eV without RPBE)"}, "top_above_the_free_molecule_eV": {"rev-vdW-DF2": -0.61, "r²SCAN+rVV10": -0.68, "optB88-vdW": -0.65, "RPBE": 0.0, "range": "0.68 eV, 140% of their mean size (0.07 eV without RPBE)", "signs": "too near zero to tell"}, "reaction_energy_eV": {"rev-vdW-DF2": 0.86, "r²SCAN+rVV10": 0.94, "optB88-vdW": 0.85, "RPBE": 0.88, "range": "0.09 eV, 10% of their mean size (0.09 eV without RPBE)", "signs": "agree"}, "rates": {"about": "By transition-state theory, at kT/h over the highest in free energy of the top and the two sides, with no tunnelling, diffusion or count of equivalent paths. Where two fragments meet, a constant is per site, and is to be multiplied by both coverages. The adsorbate's atoms vibrate harmonically on a rigid slab, with imaginary modes and those under 50 cm⁻¹ raised to that, which understates the entropy of what is loosely bound.", "°C": [200, 300, 400], "forward": {"rev-vdW-DF2_zero_point_change_to_the_top_eV": -0.18, "rev-vdW-DF2_prefactor_over_the_top_at_300_°C_per_s": "1.4e+13", "log10_rate_constant_per_s": {"rev-vdW-DF2": [4.1, 5.8, 6.9], "r²SCAN+rVV10": [3.6, 5.4, 6.6], "optB88-vdW": [4.1, 5.8, 6.9], "RPBE": [5.4, 6.8, 7.9], "range": [1.8, 1.4, 1.3], "range_without_RPBE": [0.5, 0.4, 0.3]}}, "backward": {"rev-vdW-DF2_zero_point_change_to_the_top_eV": -0.01, "rev-vdW-DF2_prefactor_over_the_top_at_300_°C_per_s": "1.3e+13", "log10_rate_constant_per_s": {"rev-vdW-DF2": [11.6, 11.9, 12.1], "r²SCAN+rVV10": [11.8, 12.1, 12.3], "optB88-vdW": [11.4, 11.8, 12.0], "RPBE": [13.0, 13.1, 13.1], "range": [1.6, 1.3, 1.1], "range_without_RPBE": [0.4, 0.3, 0.3]}}, "from_the_gas": {"about": "Of an ideal gas that is trapped at every collision, and then either leaves or takes this step, on 15 sites a nm².", "collisions_per_site_and_s_at_10_Pa": [15000.0, 13000.0, 12000.0], "log10_chance_per_collision": {"rev-vdW-DF2": [0.0, 0.0, 0.0], "r²SCAN+rVV10": [0.0, 0.0, 0.0], "optB88-vdW": [0.0, 0.0, 0.0], "RPBE": [-3.7, -3.7, -3.6], "range": [3.7, 3.7, 3.6], "range_without_RPBE": [0.0, 0.0, 0.0]}}}, "in_rev-vdW-DF2": {"apart": {"HCHO*": "C to 2 Al and 1 Ta; O to 2 Al", "HCO*": "C to 1 Al and 1 Ta; O to 2 Al", "H*": "H to 2 Al"}, "along_the_path": {"before": {"eV_against_the_top_on_the_structures_mesh": -0.48, "parting_C1–H3_Å": 1.11, "bonded": "C to 2 Al and 1 Ta; O to 1 Al"}, "top": {"eV_against_the_top_on_the_structures_mesh": 0.0, "parting_C1–H3_Å": 1.85, "bonded": "C to 2 Al; H to 1 Ta; O to 1 Al"}, "after": {"eV_against_the_top_on_the_structures_mesh": -0.38, "parting_C1–H3_Å": 2.41, "bonded": "C to 1 Al; H to 1 Al and 1 Ta; O to 1 Al"}}, "at_the_top": {"bonds_to_the_slab_Å": {"C1–Al(s)": [2.01, 2.51], "H3–Ta(s)": [1.86], "O4–Al(s)": [1.86]}, "own_bonds_Å": {"C1–H2": 1.11, "C1–O4": 1.3}, "bader_charge_e": -1.49, "bader_charges_e": {"C1": 0.14, "H2": 0.03, "H3": -0.36, "O4": -1.3}, "work_function_eV": {"clean": 4.01, "with_it": 4.07}, "d_band_centre_of_the_bonded_atoms_when_clean_eV": 0.47, "largest_move_of_a_slab_atom_Å": 0.22, "wavenumbers_cm-1": "163i 172 237 317 410 494 514 767 1228 1304 1458 2829", "structure_Å": "C1 0.00 0.00 1.71; H2 -0.36 0.62 2.57; H3 0.30 1.46 0.62; O4 1.22 -0.42 1.85; Al(s) 1.87 -0.51 0.12; Al(s) -1.10 -0.46 0.10; Ta(s) 0.36 1.74 -1.22"}}, "notes": ["No barrier was sought between the gas and its adsorbed state."], "notes_on_the_results": {"doubts": ["The minimum just after the top lies 0.22 eV below the products apart, so the way back from there is that much higher."]}, "run_times": ["a search for a fragment's poses with the learned potential PET-MAD (88 atoms): 121 s on 16 vCPUs (AMD EPYC).", "a search for a step's saddles with the learned potential PET-MAD (88 atoms): 979 s on 16 vCPUs (AMD EPYC).", "rev-vdW-DF2 search for a saddle and its ends in our DFT code, with the learned potential PET-MAD choosing the steps, 2 runs (88 atoms): 366 to 723 s each on 16 vCPUs (AMD EPYC, Intel Xeon).", "rev-vdW-DF2 relaxation of a slab in our DFT code (84 atoms): 35 s on 16 vCPUs (AMD EPYC).", "rev-vdW-DF2 single point on a slab in our DFT code, with a search for lower electronic states, 3 runs (84 to 88 atoms): 18 to 240 s each on 16 vCPUs (AMD EPYC).", "r²SCAN+rVV10 single point on a slab in our DFT code, with a search for lower electronic states, 2 runs (84 to 88 atoms): 126 to 212 s each on 16 vCPUs (AMD EPYC, Intel Xeon).", "optB88-vdW single point on a slab in our DFT code, with a search for lower electronic states, 2 runs (84 to 88 atoms): 29 to 48 s each on 16 vCPUs (AMD EPYC).", "RPBE single point on a slab in our DFT code, with a search for lower electronic states, 2 runs (84 to 88 atoms): 28 to 36 s each on 16 vCPUs (AMD EPYC).", "searches for saddles and their ends with a learned potential, and not DFT (88 atoms): 7 s on one shared H100.", "rev-vdW-DF2 force constants of an adsorbate by finite differences in our DFT code (88 atoms): 1,948 s on 16 vCPUs (Intel Xeon)."]}